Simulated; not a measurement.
{"formula": "ScZr2Ir3", "space_group": "P4/mmm", "property": "orbital make-up of the electronic states", "method": {"name": "r²SCAN, with Löwdin's projections of the states", "program": "our DFT code", "known_error": "In our tests on 61 crystals, our DFT code and VASP agreed within 0.05 eV on a centre and 1 point on a share nine times in ten, but another choice of orbitals often changes a share by 10 to 60% of itself, and typically moves a centre by 0.1 eV, or by 0.3 for an early metal's d and 0.7 for a metal's p."}, "notes": ["Our DFT code projects the states on free atoms' orbitals, made orthogonal by Löwdin's method, and our own script averages over energy, so counts and shares are approximate.", "A shell's centre is the mean energy of the middle 80% of its filled states, over all its element's atoms, and its marks are the means around their 10% and 90% points. Its count includes its share of the bonds, so a formally empty shell has one too.", "Energies are from the Fermi level, and states are counted down to −12 eV, or −17 for Sc 3d and Zr 4d. A shell may have gaps between its marks, so its centre is a mean and needn't be a level. Weight in a distant band can pull a mark far out, and the centre too.", "Densities of states are of both spins, and are converged to about 5%, except beside narrow peaks and in dips. Those at the Fermi level are averaged over about 0.1 eV, so beside a steep edge they take in its tail.", "The rest of the states lies in shells that aren't named, such as most elements' outer s, or in no orbital, as between the atoms. Most metals' empty p shells aren't projected on, so their neighbours' counts and shares take in part of that weight.", "The d shell of Sc is wide enough to take in part of the neighbours' states, so its weight in the filled states and at the Fermi level can be too high.", "These states are calculated without spin–orbit coupling, which would split Ir 5d."], "values": {"filled_shells": {"Sc 3d": {"electrons_per_atom": 1.8, "centre_eV": -3.08, "lower_mark_eV": -5.1, "upper_mark_eV": -0.8}, "Zr 4d": {"electrons_per_atom": 3.0, "centre_eV": -3.6, "lower_mark_eV": -5.5, "upper_mark_eV": -1.0}, "Ir 5d": {"electrons_per_atom": 8.0, "centre_eV": -3.4, "lower_mark_eV": -4.9, "upper_mark_eV": -1.7}}, "states_at_the_fermi_level_per_eV_per_atom": 0.6, "mean_states_per_eV_per_atom_in_ranges_from_the_fermi_level": {"−1.5 to 0 eV": 0.38, "−0.3 to 0 eV": 0.59, "0 to 0.3 eV": 0.69, "0 to 1.5 eV": 1.06}, "shares_at_the_fermi_level_percent": {"Ir 5d": 39, "Zr 4d": 34, "Sc 3d": 11, "the rest": 17}, "states_at_the_fermi_level_per_eV_per_atom_of_its_element": {"Sc 3d": 0.38, "Zr 4d": 0.6, "Ir 5d": 0.47}}, "structure": {"cell": {"a": 3.351, "c": 9.343}, "sites": [["Sc", "1a", 0, 0, 0], ["Zr", "2g", 0, 0, 0.3302], ["Ir", "1d", 0.5, 0.5, 0.5], ["Ir", "2h", 0.5, 0.5, 0.167]], "relaxed_in": "r²SCAN", "starting_structure": "a calculated one from the Alexandria database"}, "ground_state": {"method": "r²SCAN", "program": "our DFT code", "energy_above_hull_meV_per_atom": 76, "magnetic_order": "none"}, "notes_on_the_results": {"notes": ["Within 1.5 eV of the Fermi level the density of states, per eV and atom and averaged over about 0.1 eV, is highest (1.42) at +1.45 eV. Within 1.5 eV of the Fermi level it is lowest (0.17) at −0.80 eV."]}, "run_times": {"this_property": ["Our DFT code, r²SCAN single point with density of states (6 atoms, 484 k-points, 2,800-point k-mesh for the density of states): 28 s on 4 vCPUs (AMD EPYC)."]}}